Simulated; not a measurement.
{"formula": "Ca2V2O7", "space_group": "C2/m", "property": "point defect", "of": {"defect": "Ca on V's site"}, "method": {"name": "r²SCAN supercell at one k-point, searched from several starting structures in PBEsol, relaxed in VASP, given its energies by single points in our DFT code, corrected for its size, and set against HSE06's band edges", "program": "VASP 6.6.1 for the supercells' structures, with our DFT code for their energies, our DFT code for the band edges and the permittivity, and pydefect 0.10.1 for the correction", "known_error": "This sort of defect wasn't checked systematically, but donors' levels deeper than 0.1 eV were 0.4 eV from measured ones on average, and anion vacancies' 0.6 eV; formation energies were 0.5 eV off for Schottky and Frenkel pairs, nearly all in halides, and a like calculation of neutral oxygen vacancies was 0.8 eV off. All those tests but the oxygen vacancies' had VASP's energies for the supercells, and not our DFT code's. The cells weren't relaxed again in our DFT code, which would usually change the energies only slightly."}, "notes": ["Charges from +3 to −3 were calculated, in a supercell of 66 atoms whose images lie 9.9 Å apart. There, at one mean-value k-point, away from Γ, VASP relaxed 25 defect structures with PBEsol, and then, with r²SCAN, the best at each charge that the defect held. A relaxation stops, often at its first step in the second functional, once it is predicted to gain under 4 meV more in the first or 8 meV in the second, and that gain is counted. One that runs out of steps may have up to 50 meV left. The size correction (after Kumagai and Oba) uses a static permittivity of 8.1 to 10.2 by axis.", "The remaining notes are on the crystal's structure and ground state.", "In our tests on thirteen oxides of pentavalent V, the gap in r²SCAN was from 13% narrower than the measured one to 30% wider, and more often wider."], "caution": "Some of these results are doubtful; see the notes after them.", "values": {"host_band_gap_eV": 4.78, "stable_charges": null, "transition_levels": [{"charges": "+3/+2", "above_valence_band_eV": null, "below_conduction_band_eV": null}, {"charges": "+2/+1", "above_valence_band_eV": 1.46, "below_conduction_band_eV": 3.31}, {"charges": "+1/-1", "above_valence_band_eV": null, "below_conduction_band_eV": null}, {"charges": "-1/-2", "above_valence_band_eV": null, "below_conduction_band_eV": null}, {"charges": "-2/-3", "above_valence_band_eV": null, "below_conduction_band_eV": null}], "formation_energy_with_fermi_level_at_valence_band_top_eV": {"+3": null, "+2": 1.18, "+1": 2.65, "0": 5.86, "-1": null, "-2": 10.37, "-3": null}, "formation_energy_with_fermi_level_in_mid_gap_eV": null, "growth_for_these_energies": {"favours_the_defect": "most", "chemical_potentials_from_elements_at_0_K_eV": {"Ca": -5.72, "V": -7.02}, "in_equilibrium_with": ["O₂ gas at 1000 K and 1 bar", "solid Ca₁₀V₆O₂₅ from the Materials Project"]}, "opposite_growth": {"chemical_potentials_from_elements_at_0_K_eV": {"Ca": -4.92, "V": -3.04}, "in_equilibrium_with": ["solid V₄O₇ from the Materials Project"], "adds_to_formation_energy_eV": 3.18}, "unpaired_electrons": {"+3": 0, "+2": 1, "+1": 0, "-1": 0, "-2": 1, "-3": 0}}, "structure": {"cell": {"a": 7.221, "b": 9.262, "c": 4.951, "beta": 102.31}, "sites": [["Ca", "4g", 0, 0.3054, 0], ["V", "4i", 0.225, 0, 0.4105], ["O", "2c", 0, 0, 0.5], ["O", "4i", 0.3864, 0, 0.7123], ["O", "8j", 0.2408, 0.1503, 0.2227]], "relaxed_in": "r²SCAN", "starting_structure": "a calculated one from the Alexandria database"}, "ground_state": {"method": "r²SCAN", "program": "our DFT code", "energy_above_hull_meV_per_atom": 0, "magnetic_order": "none"}, "notes_on_the_results": {"notes": ["Aligned by the mean electrostatic potential, HSE06's valence-band top lies 0.68 eV below r²SCAN's, and its conduction-band bottom 0.53 eV above r²SCAN's, whose gap is 3.57 eV with the supercell's settings. Unless it is said below, a deep level stays put while those edges move, so its depth changes by that edge's shift.", "The formation energies and levels are from single points in our DFT code with r²SCAN, at the same k-point, on the structures that VASP relaxed: the perfect cell's and the defect's at charges of +3, +2, +1, 0, −1, −2 and −3. The elements' energies are our DFT code's too, as the chemical potentials are. The structures, the spins, the orbitals that decide which states count and the relaxation that follows a capture are VASP's. So are r²SCAN's own gap and band edges above, and the energy by which the perfect crystal traps a carrier, which therefore compares only roughly with the energies here.", "At a charge of −3, it has 4 O at 2.12 to 2.22 Å, where V had 4 O at 1.69 to 1.77 Å. At a charge of −2, with one unpaired electron and 88% of the atoms' spin on two O, it has 4 O at 2.10 to 2.23 Å, where V had 4 O at 1.69 to 1.77 Å, and lies 0.3 Å off the site. At a charge of +1, it has 7 O at 2.24 to 2.46 Å, where V had 4 O at 1.69 to 1.77 Å, and lies 2.0 Å off the site, and one O atom has moved 1.9 Å towards the defect's site, and two O have formed a bond of 1.47 Å. At a charge of +2, with one unpaired electron and 93% of the atoms' spin on three O, it has 7 O at 2.23 to 2.57 Å, where V had 4 O at 1.69 to 1.77 Å, and lies 2.2 Å off the site, and one O atom has moved 1.9 Å off its site, and two O have formed a bond of 1.38 Å. At a charge of +3, it has 6 O at 2.25 to 2.51 Å, where V had 4 O at 1.69 to 1.77 Å, and lies 1.8 Å off the site, and 2 O atoms have moved 1.6 to 1.8 Å off their sites, and two O have formed a bond of 1.47 Å.", "At a charge of −1 it or the atoms near it can rearrange, but the best such structure that was found misses being stable by 0.18 eV where it comes nearest: it has 5 O at 2.08 to 2.50 Å, where V had 4 O at 1.69 to 1.77 Å, and lies 0.5 Å off the site, and one O atom has moved 1.2 Å away from the defect's site, and two O have formed a bond of 1.49 Å.", "The following capture's numbers are only for information, and aren't settled, since the energy of one of its two charges isn't. At a charge of −2 the defect can capture a hole from the valence-band top, which frees 2.39 eV. The atoms then move, by 11.1 amu^½ Å in mass-weighted distance, and give 1.64 eV to phonons, so the emission peaks at 0.75 eV. Of that relaxation, 0.25 eV is the correction for the cell's size, mostly for the ions' polarisation beyond it. The motion and its forces are only those within the cell. By the forces that set off that motion, the phonons' mean energy is 17 meV, and so the Huang–Rhys factor is 98. That makes the band 0.39 eV wide at half its height in the cold, and 0.70 eV at 300 K. The two states' parabolas cross 0.09 eV up, which is the classical barrier to capture without light. Any error in HSE06's gap passes into these energies. This capture is at the level (−1/−2), 2.39 eV above the valence-band top and 2.38 eV below the conduction-band bottom. That isn't among the levels above, since the state at a charge of −1 misses being stable by 0.18 eV where it comes nearest. In that state, it has 5 O at 2.08 to 2.50 Å, where V had 4 O at 1.69 to 1.77 Å, and lies 0.5 Å off the site, and one O atom has moved 1.2 Å away from the defect's site, and two O have formed a bond of 1.49 Å.", "At a charge of +1 at least one starting structure didn't settle, or rearranged the whole cell, and is left out.", "The closed shell at a charge of −1 came out unstable beside a stable open one, from whose structure it wasn't started. So a lower form or spin of it may have been missed, and its energy and levels aren't settled. That charge may be the lowest in mid-gap, so the energy there isn't settled.", "These numbers aren't settled, and are only for information. The charges that came out stable are +3, +2, +1, −2 and −3. With the Fermi level at the valence-band top, the formation energy came out at 7.98 eV at a charge of −1. Counted from the valence-band top, the runs put the level (+1/−2) at 2.58 eV.", "O₂ is taken as no richer than at 1000 K and 1 bar, and all else is at 0 K. With the Fermi level near enough to the conduction-band bottom its energy may be below zero, and if so it would form until it had pushed the Fermi level back. The supercell's shape and volume were held, and the strain around this Ca reaches its images, so the formation energies may be too high or too low.", "The level (+3/+2) lies inside r²SCAN's own valence band, and would leave the gap if it moved with that edge to HSE06's. By this method, the last hole at a charge of +3 is bound hardly more deeply, if at all, than one that traps itself in the perfect crystal, which gains 0.69 eV with its self-interaction avoided. So it may belong or pass to the host, and that charge may not be stable. At a charge of +1 and +2 it has moved so far that it is really an interstitial beside a vacancy. This Ca has no valence electron left to give once the defect's charge is −3, so at +1 and +3 the further holes are on the host's atoms. Only the nearest neighbours are listed, so longer bonds may be left out. In such a compound of V, HSE06's gap may be too wide as well as too narrow, and the levels' depths err with it. The edges' error also passes into the formation energies of charged states, and of those with a shallow or localised carrier.", "At one or more charges, the potentials at the distant atoms, on which the correction for the supercell's size is aligned, disagree among themselves. So that correction is unusually uncertain there, and the values that it's likeliest to spoil aren't given."]}, "run_times": {"this_property": ["Our DFT code, r²SCAN single point (11 atoms, 60 k-points): 8 s on 4 vCPUs (AMD EPYC).", "Our DFT code, HSE06 single point with band energies (11 atoms, 36 k-points, bands at 4 k-points): 43 s on 16 vCPUs (AMD EPYC).", "Our DFT code, r²SCAN single point with band energies (11 atoms, 135 k-points, bands at 4 k-points): 10 s on 4 vCPUs (AMD EPYC).", "Our DFT code, r²SCAN DFPT Γ-point phonons, permittivity and Born charges with their ground state (11 atoms, 60 k-points, further k-points of its own for the field's response): 19 s on 16 vCPUs (AMD EPYC).", "pydefect, finite-size charge corrections, 30 runs: 2 to 4 s each on 4 vCPUs (Intel Xeon), summing to 76 s.", "Our DFT code, r²SCAN single point, 8 runs (66 atoms, 1 k-point): from 16 s to 60 s (spin-polarised) on 4 vCPUs (Intel Xeon), summing to 4.3 min.", "Its runs, timed or not, include those on the perfect crystal, and any on an element, but not those behind its hull of competing phases."]}}